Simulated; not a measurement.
{"formula": "AlVO4", "space_group": "I-4", "property": "point defect", "of": {"defect": "Si on V's site"}, "method": {"name": "HSE06 supercell at one k-point, with the atoms held where r²SCAN left them after a search in PBEsol, and corrected for its size", "program": "VASP 6.6.1, with our DFT code for the band gap and the permittivities, and pydefect 0.10.1 for the correction", "known_error": "Only two deep acceptors' levels were checked, which were 0.06 and 0.13 eV deeper than measured; it binds localised holes less deeply than our study in r²SCAN, by up to 2 eV in the widest gaps."}, "notes": ["Charges from +1 to −1 were calculated, in a supercell of 48 atoms whose images lie 11.1 Å apart. There, at one mean-value k-point, away from Γ, VASP relaxed ten defect structures with PBEsol, and then, with r²SCAN, the best at each charge that the defect held. A relaxation stops, often at its first step in the second functional, once it is predicted to gain under 4 meV more in the first or 8 meV in the second, and that gain is counted. One that runs out of steps may have up to 50 meV left. The size correction (after Kumagai and Oba) uses a static permittivity of 4.4 to 4.5 by axis.", "Only the nearest neighbours are listed, so longer bonds may be left out.", "In such a compound of V, HSE06's gap may be too wide as well as too narrow, and the levels' depths err with it.", "The remaining notes are on the crystal's structure and ground state.", "In our tests on thirteen oxides of pentavalent V, the gap in r²SCAN was from 13% narrower than the measured one to 30% wider, and more often wider."], "caution": "The crystal's structure or ground state is in some doubt; see the notes after the results.", "values": {"host_band_gap_eV": 5.02, "stable_charges": [0, -1], "further_charges_may_be_stable": true, "transition_levels": [{"charges": "0/-1", "above_valence_band_eV": 1.32, "below_conduction_band_eV": 3.7}]}, "structure": {"cell": {"a": 5.547, "c": 7.937}, "sites": [["Al", "2a", 0, 0, 0], ["V", "2c", 0, 0.5, 0.25], ["O", "8g", 0.0438, 0.2536, 0.1267]], "relaxed_in": "r²SCAN", "starting_structure": "a calculated one from the Open Quantum Materials Database"}, "ground_state": {"method": "r²SCAN", "program": "our DFT code", "energy_above_hull_meV_per_atom": 40, "magnetic_order": "none"}, "notes_on_the_results": {"notes": ["VASP then ran HSE06 on two of the defect's structures and on the perfect cell, with the atoms held. Those are the states that were stable in r²SCAN or might become so, and the hybrid hasn't tested any other charge. The valence-band top is the perfect cell's highest level, moved by r²SCAN's step from its k-point to the true top, and the gap of 5.0 eV is HSE06's by our DFT code.", "As the Fermi level rises through the gap, the defect's charge goes from 0 to −1. (0/−1) lies 1.32 eV above the valence-band top and 3.70 eV below the conduction-band bottom. No positive state was found to be stable in the gap (but no starting structure put a second hole into the first one's distortion).", "Counting from the valence-band top, the study from r²SCAN's energies, in the same gap, has (0/−1) at 2.44 eV. That study's energy at a charge of 0 isn't plain r²SCAN's, whose self-interaction tends to spread a carrier. The trapped hole's energy is taken from its orbital, as calculated in the same structure without that carrier.", "At a charge of −1, it has 4 O at 1.62 Å, where V had 4 O at 1.70 Å. At a charge of 0, with one unpaired electron and 79% of the atoms' spin on two O, it has 4 O at 1.58 to 1.67 Å, where V had 4 O at 1.70 Å.", "With self-interaction taken out, the study in r²SCAN traps a hole 2.44 eV from the valence-band top, at a charge of 0. Methods can differ by half an eV or more on such a carrier, even on one structure.", "The remaining notes are on the crystal's structure and ground state.", "The crystal's relaxation moved far from the starting structure.", "The crystal lies 40 meV per atom above another structure of this formula, one from the Materials Project in space group P-1."]}, "run_times": {"this_property": ["Our DFT code, r²SCAN single point (6 atoms, 4×4×4 k-mesh): 5 s on 4 vCPUs (AMD EPYC).", "Our DFT code, HSE06 single point with band energies (6 atoms, 4×4×4 k-mesh, bands at 1 k-point): 13 s on 16 vCPUs (AMD EPYC).", "Our DFT code, r²SCAN single point with band energies (6 atoms, 6×6×6 k-mesh, bands at 4 k-points): 6 s on 4 vCPUs (AMD EPYC).", "Our DFT code, r²SCAN DFPT Γ-point phonons, permittivity and Born charges with their ground state (6 atoms, 4×4×4 k-mesh, further k-points of its own for the field's response): 20 s on 4 vCPUs (AMD EPYC).", "pydefect, finite-size charge corrections, 17 runs: 2 to 3 s each on 4 vCPUs (AMD EPYC), summing to 39 s.", "Its runs, timed or not, include those on the perfect crystal, and the semilocal search for the defect's structures."]}}